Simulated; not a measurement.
{"fragment": "Co(tmeda)(C2H4)Cl", "formula": "CoC8H20N2Cl", "abbreviations": {"tmeda": "tetramethylethylenediamine, C6H16N2"}, "face": "Co(0001)", "about": "Part of a network of reactions for the thermal atomic layer deposition of Co on itself. The slab was cut from the crystal at rev-vdW-DF2's lattice (a = 2.478, c = 4.003 Å), and is 6.0 Å thick, with its lowest 50% of atoms held. It's a magnet in rev-vdW-DF2, with up to 1.7 μB on an atom, and the learned potentials that proposed its structures take no spin. In rev-vdW-DF2's tests of this slab with Cl, CO and an adatom, a finer k-mesh than the energies' moved an energy of adsorption by up to 0.02 eV (1.2%), a wider cell (where the site was the same) by 0.01 eV (0.7%), and more held layers by 0.02 eV (0.9%), where the percentages are of those energies' mean size. r²SCAN+rVV10 makes the clean slab a stronger magnet than rev-vdW-DF2 does (1.80 μB an atom against 1.67), and can stand apart on it: counted from CH₄ and H₂, it puts a C atom 0.67 eV higher, against at most 0.13 on the pure metals without spin.", "method": "Plane-wave PAW DFT. rev-vdW-DF2 made the structures and vibrations, from starts that learned potentials proposed, and r²SCAN+rVV10, optB88-vdW and RPBE are single points on those structures. optB88-vdW is close kin to rev-vdW-DF2, so their agreement shows little, and RPBE has no dispersion, so it binds large fragments too weakly. A star marks what is adsorbed. Each fragment is alone in its cell on a clean face, where a film that grows is crowded and rough. Energies are electronic, with no zero-point energy unless they say so. The slab is Co100, with its lowest 50 atoms held, in a cell of 1.33 nm² by 25 Å, with a dipole correction. Its k-mesh is 2×2 shifted for structures and 2×2 shifted for energies, which are extrapolated from a Gaussian smearing of 0.2 eV. Each energy had a search for lower electronic states. rev-vdW-DF2's also tested for a magnet, and the other methods have spin only where it found one. Free molecules and solids were relaxed in rev-vdW-DF2 too, in cells and meshes of their own, and each method has one cutoff for them and the slab. Atoms count as bonded within 1.22 times the sum of their covalent radii plus 0.1 Å, and hollows of different stacking aren't told apart. Wavenumbers are with the slab held still, so by the reduced mass the stretch of a bond to one of its atoms is too low, by up to about half where that atom is much the lighter.", "search": "The learned potential PET-MAD relaxed 112 starts, which were made by docking it at random sites. It then tried 96 changes to the lowest. Another learned potential relaxed 144 more starts. DFT relaxed 5 of the proposed structures. Its state came from none of those searches' starts, but from a second search or a saddle's descent.", "known_errors": ["Against 9 binding energies of H, O and small molecules on Ru, Rh and Ir, derived from measurements, the mean absolute error was 0.33 eV (29% of the mean size) in rev-vdW-DF2, 0.49 (43%) in r²SCAN+rVV10, 0.33 (29%) in optB88-vdW and 0.29 (25%) in RPBE. In rev-vdW-DF2, all of them were too strong. RPBE's error is mostly that of NH₃ and two alkanes, which it binds too weakly or not at all. In rev-vdW-DF2, 7 differences between them of over 0.2 eV (0.61 on average) were 25% off, and 100% had the right sign. So rev-vdW-DF2 missed our pass mark (0.2 eV and 25%, with differences under 50% off and 85% right in sign). Trends between faces are barely tested. No measured case had a halogen, a precursor or a large ligand, or was on Mo or a compound.", "In all 26 whole reactions that were checked against tabulated enthalpies (of metal halides, carbonyls and RuO₄), all four methods put the way from the gaseous precursor to the film too far uphill, by a mean 1.6 to 1.9 eV a molecule (47% to 57% of the mean size). Their spread doesn't show this error, and how it's shared among the steps is unknown.", "A random 75 early fragments were searched again, about three times as hard and from another seed. In rev-vdW-DF2 that found a state over 0.1 eV lower (3% of a mean formation energy) in 6 of them, by at most 0.8 eV. The larger ones among them had had about 50 to 65 starts on PET-MAD, where later ones have 112."], "first_starts_that_became_something_else_on_PET-MAD": {"Co(CH2CH)(tmeda)* + Cl* + H*": 23, "Co(tmeda)(C2H4)* + Cl*": 15, "Co(CH2CH)(tmeda)Cl* + H*": 12, "Co(tmeda)(C2H2)Cl* + 2 H*": 6, "others": 24}, "formation_energy_eV": {"reaction": "Co(solid) + 8 CH4(g) + 2 NH3(g) + HCl(g) → Co(tmeda)(C2H4)Cl* + 9.5 H2(g)", "rev-vdW-DF2": 5.27, "r²SCAN+rVV10": 5.49, "optB88-vdW": 5.08, "RPBE": 9.95, "range": "4.87 eV, 76% of their mean size (0.41 eV without RPBE)", "signs": "agree"}, "in_rev-vdW-DF2": {"bonded": "Co to 3 Co; C to 1 Co; C to 3 Co; Cl to 1 Co", "bonds_to_the_slab_Å": {"Co1–Co(s)": [2.25, 2.34, 2.58], "C2–Co(s)": [2.07], "C5–Co(s)": [2.11, 2.15, 2.17], "Cl32–Co(s)": [2.35]}, "own_bonds_Å": {"Co1–C2": 2.07, "C2–C5": 1.48, "C8–N12": 1.48, "N12–C13": 1.47, "N12–C17": 1.49, "C17–C20": 1.53, "C20–N23": 1.47, "N23–C24": 1.47, "N23–C28": 1.47, "Co1–Cl32": 2.33}, "bader_charge_e": -0.6, "bader_charges_e": {"Co1": 0.45, "C2": -0.25, "C5": -0.33, "C8": 0.29, "N12": -0.93, "C13": 0.31, "C17": 0.3, "C20": 0.31, "N23": -0.94, "C24": 0.3, "C28": 0.3, "Cl32": -0.57}, "work_function_eV": {"clean": 5.22, "with_it": 3.51}, "d_band_centre_of_the_bonded_atoms_when_clean_eV": -1.39, "moment_of_the_cell_μB": {"clean": 165.6, "with_it": 166.22}, "largest_move_of_a_slab_atom_Å": 0.23, "wavenumbers_cm-1": "45 61 69 73 89 97 114 119 135 162 173 177 183 187 202 219 221 267 274 279 286 292 304 311 335 396 406 417 430 444 469 528 612 699 791 799 851 930 950 973 988 1002 1008 1020 1031 1076 1081 1083 1090 1108 1143 1155 1164 1199 1219 1234 1252 1268 1288 1315 1328 1340 1365 1381 1392 1407 1413 1415 1427 1430 1433 1438 1444 1448 1455 1456 2604 2620 2687 2787 2831 2867 2872 2872 2879 2884 2957 2964 2971 2981 2988 2988 3008 3009 3034 3038", "structure_Å": "Co1 0.00 0.00 1.84; C2 1.53 1.32 2.28; H3 0.64 1.34 2.99; H4 2.41 0.91 2.79; C5 1.71 2.66 1.67; H6 0.84 3.34 1.91; H7 2.66 3.18 1.98; C8 -0.32 -2.65 3.57; H9 -1.37 -2.35 3.47; H10 -0.04 -3.23 2.68; H11 -0.21 -3.30 4.47; N12 0.52 -1.44 3.71; C13 0.08 -0.70 4.90; H14 0.18 -1.32 5.82; H15 0.68 0.21 5.03; H16 -0.98 -0.42 4.79; C17 1.94 -1.83 3.89; H18 2.00 -2.64 4.65; H19 2.49 -0.96 4.30; C20 2.55 -2.25 2.55; H21 2.64 -1.32 1.96; H22 1.82 -2.92 2.04; N23 3.85 -2.94 2.48; C24 4.93 -2.14 3.10; H25 5.89 -2.63 2.91; H26 4.95 -1.14 2.63; H27 4.78 -2.04 4.19; C28 3.80 -4.28 3.11; H29 4.74 -4.80 2.91; H30 3.65 -4.21 4.21; H31 2.97 -4.86 2.67; Cl32 -2.29 -0.12 2.26; Co(s) 1.67 1.12 0.23; Co(s) -0.79 1.19 -0.02; Co(s) 0.50 -1.07 -0.08; Co(s) 0.47 3.32 0.03; Co(s) 2.95 3.28 0.04; Co(s) -2.00 -1.04 0.12"}, "doubts": ["Some of these results are doubtful; see the notes after them."], "notes_on_the_results": {"doubts": ["It changes the cell's moment by +0.6 μB in rev-vdW-DF2, but by +2.7 in r²SCAN+rVV10, so their magnetic states may differ.", "In DFT 4 of its 5 starts didn't stay whole, and the lowest of those became Co(tmeda)(C2H4)* + Cl*, so this minimum may be a high and short-lived one, whose energy is no guide to how strongly the face binds it."]}, "run_times": ["a search for a fragment's poses with the learned potential PET-MAD (132 atoms): 1,980 s on 16 vCPUs (AMD EPYC).", "relaxations with a learned potential, and not DFT (132 atoms): 34 s on one shared H100.", "rev-vdW-DF2 relaxation of a slab, 6 runs (100 to 132 atoms): 225 to 3,252 s each on 16 vCPUs (AMD EPYC, Intel Xeon).", "rev-vdW-DF2 single point on a slab, with a search for lower electronic states, 3 runs (100 to 132 atoms): 431 to 685 s each on 16 vCPUs (Intel Xeon).", "r²SCAN+rVV10 single point on a slab, with a search for lower electronic states, 2 runs (100 to 132 atoms): 836 to 1,315 s each on 16 vCPUs (Intel Xeon).", "optB88-vdW single point on a slab, with a search for lower electronic states, 2 runs (100 to 132 atoms): 289 to 352 s each on 16 vCPUs (AMD EPYC).", "RPBE single point on a slab, with a search for lower electronic states, 2 runs (100 to 132 atoms): 297 to 381 s each on 16 vCPUs (AMD EPYC, Intel Xeon).", "rev-vdW-DF2 force constants of an adsorbate by finite differences in the DFT code, 6 runs (132 atoms): 2,111 to 9,278 s each on 16 vCPUs (AMD EPYC, Intel Xeon)."]}